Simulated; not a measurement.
{"formula": "La2RhAu3Ga4", "space_group": "P-4m2", "property": "Mössbauer parameters", "of": {"nucleus": "197Au"}, "method": {"name": "r²SCAN", "program": "dft", "known_error": "Those of linear gold(I) were 11 to 38% too small, and those of square-planar gold(III) up to 1.9 mm/s off, most of all where the measured one is near zero."}, "notes": ["Spin–orbit coupling is left out, which can move the gradients at and beside Au. In our tests it moved some heavy elements' by next to nothing, and Bi's in Bi₂Se₃ by over half.", "The line was fitted to shifts from −1.47 to +2.45 mm/s, so one outside that range may be further off."], "caution": "Some of these results are doubtful; see the notes after them.", "structure": {"cell": {"a": 4.392, "c": 10.518}, "sites": [["La", "2g", 0, 0.5, 0.2494], ["Rh", "1a", 0, 0, 0], ["Au", "1b", 0.5, 0.5, 0], ["Au", "2g", 0, 0.5, 0.6346], ["Ga", "1c", 0.5, 0.5, 0.5], ["Ga", "1d", 0, 0, 0.5], ["Ga", "2g", 0, 0.5, 0.8777]], "relaxed_in": "r²SCAN", "starting_structure": "a calculated one from the Alexandria database"}, "values": {"sites": {"Au1": {"isomer_shift_mm_per_s": null, "quadrupole_splitting_mm_per_s": 0.68, "Vzz_1e21_V_per_m2": 6.38, "asymmetry": 0, "Vzz_axis": "along c"}, "Au2": {"isomer_shift_mm_per_s": null, "quadrupole_splitting_mm_per_s": -0.21, "Vzz_1e21_V_per_m2": -1.82, "asymmetry": 0.67, "Vzz_axis": "at right angles to c"}}}, "ground_state": {"method": "r²SCAN", "program": "dft", "energy_above_hull_meV_per_atom": 27, "magnetic_order": "none"}, "notes_on_the_results": {"notes": ["The parameters are for atoms at rest. Velocities are for the γ ray of 77.3 keV. The splitting has the sign of eQVzz, for the ground level's tabulated quadrupole moment Q of +547 mb (Stone, IAEA, INDC(NDS)-0833, 2021). A site's number counts its element's sites in the structure's order.", "At Au1 the isomer shift comes out as +3.35 mm/s.", "At Au2 the isomer shift comes out as +4.68 mm/s.", "At Au2, a coarser mesh of k-points changes the quadrupole splitting by 0.03 mm/s.", "By Löwdin's projections in the DFT code, Au1's d orbitals hold 9.54 electrons, and dxy + dx²−y² − (dxz + dyz)/2 − dz² is −0.01, with z along the axis of Vzz; Au2's d orbitals hold 9.51 electrons, and dxy + dx²−y² − (dxz + dyz)/2 − dz² is +0.01, with z along the axis of Vzz. These counts move charge from anions to cations, so they compare only between sites with like neighbours, and to about 0.03 electron. A positive imbalance makes Vzz more positive, but uneven p orbitals, which aren't counted, often outweigh it.", "The isomer shift is against a source in Pt, from the density at the nucleus by a straight line that is fitted to the measured shifts of 12 sites. It misses those by nearly a fifth of their range, so the shift isn't given as a value."]}, "run_times": {"this_property": ["r²SCAN single point with electric field gradients (10 atoms, 1,960 k-points): 4.0 min on 4 vCPUs (Intel Xeon).", "r²SCAN single point with electric field gradients on a coarser k-mesh as a check (10 atoms, 968 k-points): 44 s on 4 vCPUs (Intel Xeon).", "r²SCAN single point (10 atoms, 432 k-points): 54 s on 4 vCPUs (AMD EPYC).", "Together these used 22 vCPU-minutes."]}}